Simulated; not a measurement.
{"film": "amorphous In–Ga–Zn oxide (In:Ga:Zn = 1:1:2)", "defect": "one added H", "method": "Plane-wave PAW DFT in VASP 6.6.1, with the potentials In_d, Ga_d_GW, Zn, O and H, at 450 eV, in a periodic amorphous cell of about 72 metal atoms, made self-consistent at the one k-point (¼, ¼, ¼). Each run begins with a rough one in PBEsol, which in a charged cell gives a BRMIX warning, as it starts from neutral atoms. Every run is a single point at a structure that r²SCAN relaxed in our DFT code, in a cell that a learned potential had quenched. A defect's structure is a minimum from a search about one site. It needn't be the lowest there, nor its charge the stable one. The cell has one defect for about 100 O, and a uniform background cancels any charge. Its O are matched to the perfect film's by the least movement, which also names any vacant site, and a distance from the defect is from the nearest of that site and its H. r²SCAN and LAK are meta-GGAs, and HSE06 is a screened hybrid. A shift is a core electron's binding energy, as XPS sees it, less its element's mean in the perfect cell. An initial-state shift has no hole, and is that of the depth of r²SCAN's 1s level, for the metals too. A shift with the hole comes from the cost in total energy of taking an electron from one atom's O 1s, In 3d, Ga 2p or Zn 2p shell and out of the cell, while the valence electrons relax, without spin, and the atoms and the other core electrons are held. That cost less the 1s level's depth is set against its mean over eight O, or two atoms of that metal, drawn at random from the perfect cell, and the difference is added to the initial-state shift. A defect's cell is aligned with the perfect one on the levels of the half of the atoms that lie furthest from the defect. The atoms described are any hydroxyl's O, the nearest metal to any H on metal and, where electrons are trapped, the nearby metal or pair of metals whose spheres gain most s electrons in r²SCAN. Beside an H, those must also match the metals that hold the electrons in our DFT code. If that leaves no O or no metal, the most changed one is added, which is that within 4 Å whose 1s level the defect moves most, up or down. In, Ga and Zn count as bonded to O within 2.65, 2.35 and 2.5 Å, and to H within 2.45, 2.2 and 2.25, and H to O within 1.3.", "film's_making": "The film is modelled by 8 cubic, periodic and stoichiometric cells of 162 atoms, with no surface and no hydrogen of their own. A learned potential cooled each from a melt, at 30 K/ps from 1,900 to 700 K, at no pressure. Most compositions were cooled more slowly, but those like this one then tend to crystallise. r²SCAN relaxed the cells to zero pressure, though a cube keeps a shear stress of about 1 GPa, and aged them: it put a vacancy (neutral, and +2) or a proton at each O, or a hydride beside each metal atom, relaxed, undid that and relaxed again, and kept any form that was over 0.04 eV lower with no O–O or metal–metal bond. A wider search can still find lower ones. A sputtered or ALD film isn't made so, and its structure may differ.", "known_errors": "An initial-state shift can have the wrong sign beside a defect: in our first 450 or so defects, r²SCAN's hole added 0.4 to 1.0 eV at a hydroxyl, and took 0.3 to 1.0 eV from a metal with trapped electrons, 0.2 ± 0.1 from a hydride's metal and 0.1 ± 0.2 from an O beside a vacancy. Beside a charged defect that was alone, with no free carriers, the shifts would be roughly 0.2 eV higher for each positive charge and lower for each negative one, which can be 100% of them, and that isn't added. The few drawn atoms leave the zero of the shifts with a hole unsure by about 0.04 eV, or 8% of a shift of 0.5 eV. In five defects' cells, a cutoff of 600 eV or four k-points moved r²SCAN's shifts by at most 0.01 eV, or 2% of their mean size. Between gases, such shifts were within about 5% of those of PySCF with all electrons, though each metal had only two or three gases. No larger cell was tried, and no second code has repeated a film.", "lab_check": "Against hydroxyls' measured O 1s shifts in eight crystalline hydroxides and oxyhydroxides, r²SCAN's were 14% (0.16 eV) off on average, mostly too small, which passes our bar of 25%. LAK's and HSE06's were 12% off. In amorphous InGaZnO₄, ZnGa₂O₄ and ZnAl₂O₄, seven separations of O 1s from a metal's line, less the same in that metal's own oxide, were 92% (0.23 eV) off in r²SCAN, which misses that bar, though the sources themselves scatter by 0.1 to 0.3 eV. The shifts of metal–metal bonds in GaSe and InSe had the right sign and were 33% too small, but are too few for a test. No shift at a vacancy or a hydride was checked.", "series": "XPS shifts: added H atoms in amorphous In–Ga–Zn oxide (In:Ga:Zn = 1:1:2)", "cell": {"name": "cell 6, site 120", "atoms_with_no_defect": "In18 Ga18 Zn36 O90", "side_Å": 12.8, "film's_density_g/cm³": 5.67}, "charge": "+1", "hydrogen_is": "a hydroxyl", "atoms_within_4_Å_of_the_defect_or_described_below,_by_their_numbers_in_this_cell,_xyz_in_Å": "H 162: 0.00 0.00 0.00; O 76: 0.69 0.73 -0.03; O 83: -1.10 -1.15 -0.19; Zn 45: 0.90 0.28 -2.02; Zn 57: -2.33 0.38 0.23; Ga 34: -0.12 -2.32 0.85; Zn 54: 2.15 0.23 1.20; O 150: 0.68 -1.36 2.20; O 123: -1.58 0.76 2.05; In 2: -0.29 2.35 1.31; O 105: -1.88 2.30 -0.26; Zn 60: -1.48 -2.06 -1.84; O 130: -0.27 -1.02 -3.00; Zn 56: 0.01 0.13 3.18; O 106: 1.30 1.63 2.57; O 120: 0.34 2.06 -2.61; O 80: 1.28 -3.10 -0.08; O 103: 2.64 -0.42 -2.10; Zn 51: 2.31 -2.21 -1.63; O 90: -2.33 0.81 -2.73; Zn 48: -1.61 2.52 -2.20; Zn 66: 1.26 3.24 -1.35; O 113: 1.30 3.64 0.55; O 94: 3.39 -1.27 1.62", "atoms": [{"line": "O 1s of atom 76", "is": "a hydroxyl's O", "neighbours_(and_how_many_O_each_metal_has)": "Zn at 1.98 Å (5 O), Zn at 2.05 Å (4 O), In at 2.33 Å (6 O); H at 1.002 Å", "from_the_defect_Å": 1.0, "in_the_perfect_film": "Zn at 1.95 Å (4 O), Zn at 1.99 Å (5 O), Zn at 2.06 Å (5 O), In at 2.16 Å (6 O)", "moved_from_there_Å": 0.63, "initial-state_shift_in_r²SCAN_eV": 0.78, "of_which_the_change_from_the_perfect_film_eV": 1.15, "shift_with_the_hole_eV": {"r²SCAN": 1.36, "LAK": 1.5, "HSE06": 1.38}}, {"line": "Zn 2p of atom 66", "is": "the most changed metal within 4 Å", "neighbours": "O at 1.93, 1.96, 2.00 and 2.02 Å; nearest metal Zn at 2.92 Å", "from_the_defect_Å": 3.73, "in_the_perfect_film": "O at 2.05, 2.06, 2.07, 2.09 and 2.10 Å; nearest metal In at 2.94 Å", "moved_from_there_Å": 0.27, "initial-state_shift_in_r²SCAN_eV": 0.54, "of_which_the_change_from_the_perfect_film_eV": 0.56, "shift_with_the_hole_eV": {"r²SCAN": 0.55, "LAK": 0.58, "HSE06": 0.56}}], "other_atoms_within_4_Å": {"columns": "the atom (and its neighbours), its distance from the defect in Å, its initial-state shift in r²SCAN, and the change in that from the perfect film, in eV", "rows": ["O 83 (GaZn2, was GaZn3) 1.61 0.19 -0.13", "Zn 45 (4 O, was 5 O) 2.23 0.04 0.32", "Zn 57 (4 O) 2.37 0.13 0.19", "Ga 34 (4 O) 2.47 0.08 0.08", "Zn 54 (5 O, was 4 O) 2.47 0.22 -0.07", "O 150 (InGaZn2, was InGaZn) 2.67 0.30 0.31", "O 123 (InGaZn2) 2.70 0.34 0.27", "In 2 (6 O) 2.71 0.16 0.35", "O 105 (InZn3) 2.99 0.13 0.21", "Zn 60 (4 O) 3.13 0.61 -0.03", "O 130 (In2Zn2) 3.18 0.27 0.14", "Zn 56 (4 O) 3.18 0.04 0.34", "O 106 (In2Zn3, was In2Zn2) 3.31 -0.05 0.49", "O 120 (GaZn3) 3.34 0.56 0.65", "O 80 (InGaZn2) 3.36 0.42 0.06", "O 103 (Zn3, was Zn4) 3.40 -0.57 -0.57", "Zn 51 (4 O) 3.58 -0.26 -0.08", "O 90 (InGaZn) 3.68 -0.17 0.13", "Zn 48 (4 O) 3.71 -0.07 0.24", "O 113 (In2Zn2) 3.91 0.48 0.80", "O 94 (In2Zn2) 3.96 0.29 -0.05"]}, "initial-state_shifts_in_r²SCAN_of_the_cell's_89_O_other_than_a_hydroxyl's": {"mean_change_from_the_perfect_film_of_the_12_within_4_Å_eV": 0.19, "greatest_eV": {"here": 1.34, "at_the_same_sites_in_the_perfect_film": 1.36}, "number_over_+0.8_eV": {"here": 3, "at_the_same_sites_in_the_perfect_film": 3}}, "rough_addition_to_the_shifts_beside_the_defect_if_it_were_alone,_with_no_background_or_free_carriers,_as_a_point_charge_in_the_film's_calculated_static_permittivity_eV": 0.23, "mean_seconds_for_one_hole_on_16_vCPUs,_with_the_last_two_starting_from_r²SCAN's_orbitals": {"the start in PBEsol": 320, "r²SCAN": 552, "LAK": 572, "HSE06": 3229}, "run_times": ["r²SCAN ground state, with core levels and field gradients, in VASP, 2 runs (162 to 163 atoms): 575 to 589 s each on 16 vCPUs (AMD EPYC, Intel Xeon).", "single points with a core hole in r²SCAN, then LAK, then HSE06, in VASP, 2 runs (163 atoms): 4,312 to 5,039 s each on 16 vCPUs (AMD EPYC).", "LAK ground state, with core levels and field gradients, in VASP (163 atoms): 716 s on 16 vCPUs (Intel Xeon).", "HSE06 ground state, with core levels and field gradients, in VASP (163 atoms): 3,092 s on 16 vCPUs (AMD EPYC)."]}